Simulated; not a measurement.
{"formula": "Ca2SiS4", "space_group": "P2_1", "property": "Bader charges", "method": {"name": "r²SCAN, with Bader's analysis of the density", "program": "our DFT code", "known_error": "In our tests on over 100 crystals, our DFT code's and VASP's mean charges of an element differed by 0.01 e in the median, and by about 0.3 e at most, in perchlorates, where our DFT code's match a calculation with all the electrons."}, "notes": ["A Bader charge is not an oxidation state: in a salt it's usually smaller, and in an alloy it also counts how the atoms share the space.", "Our own script averages the atoms' charges, and gives any maximum of the density on a bond between two like atoms of a non-metal or metalloid to those atoms.", "The remaining notes are on the crystal's structure and ground state.", "The gap in r²SCAN is typically 20 to 30% too narrow, by our tests."], "caution": "The crystal's structure or ground state is in some doubt; see the notes after the results.", "structure": {"cell": {"a": 6.425, "b": 6.667, "c": 7.676, "beta": 107.52}, "sites": [["Ca", "2a", 0.2179, 0, 0.0505], ["Ca", "2a", 0.2568, 0.0138, 0.5641], ["Si", "2a", 0.2361, 0.4623, 0.8053], ["S", "2a", 0.0077, 0.7348, 0.2619], ["S", "2a", 0.0387, 0.7247, 0.752], ["S", "2a", 0.4153, 0.4205, 0.0821], ["S", "2a", 0.4322, 0.4281, 0.629]], "relaxed_in": "r²SCAN", "starting_structure": "a calculated one from the Open Quantum Materials Database"}, "values": {"mean_charges_e": {"Ca": 1.56, "Si": 2.71, "S": -1.46}, "mean_basin_volumes_Å3": {"Ca": 13.8, "Si": 5.4, "S": 31.0}}, "ground_state": {"method": "r²SCAN", "program": "our DFT code", "energy_above_hull_meV_per_atom": 39, "magnetic_order": "none"}, "notes_on_the_results": {"notes": ["The remaining notes are on the crystal's structure and ground state.", "The crystal lies 39 meV per atom above another structure of this formula, one from the Materials Project in space group Pnma."]}, "run_times": {"this_property": ["Our DFT code, r²SCAN single point with Bader charges (14 atoms, 120 k-points): 59 s on 4 vCPUs (Intel Xeon)."]}}